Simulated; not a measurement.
{"formula": "LuCuS2", "space_group": "P3m1", "property": "refractive index and optical absorption", "method": {"name": "r²SCAN by independent particles, moved to HSE06's gap, without excitons, local fields, phonons or spin–orbit coupling", "program": "dft", "known_error": "In our tests on 54 crystals with direct gaps over 1.2 eV, it missed the refractive index measured below the gap by 3% on average, while Abbe numbers were about a quarter too high, and absorption near the edge was often only half the measured."}, "notes": ["The onsets share the error of HSE06's gap. In our tests on 80 compounds of Cu or Ag, HSE06 missed the measured gap by 0.35 eV on average, and was usually too narrow.", "The remaining notes are on the crystal's structure and ground state.", "r²SCAN puts Cu's and Ag's filled d levels too high, so such a compound's gap is typically 0.6 to 1.1 eV too narrow, and can close."], "caution": "Some of these results are doubtful; see the notes after them.", "values": {"refractive_index_at_long_wavelengths": 2.66, "electronic_permittivity": 7.07, "refractive_index_at_589_nm": 2.87, "birefringence_at_long_wavelengths": 0.003, "birefringence_at_589_nm": 0.001, "abbe_number": null, "onset_of_direct_absorption_at_1_per_μm_eV": 3.16, "onset_above_band_gap_eV": 0.74, "onset_of_direct_absorption_at_10_per_μm_eV": 3.28, "direct_absorption_at_589_nm_per_μm": 0, "efficiency_of_an_ideal_solar_cell_0.5_μm_thick_by_direct_absorption_percent": 2.2}, "structure": {"cell": {"a": 3.839, "c": 6.069}, "sites": [["Lu", "1a", 0, 0, 0], ["Cu", "1b", "1/3", "2/3", 0.3935], ["S", "1b", "1/3", "2/3", 0.7696], ["S", "1c", "2/3", "1/3", 0.267]], "relaxed_in": "r²SCAN", "starting_structure": "a calculated one from the Materials Project"}, "ground_state": {"method": "r²SCAN", "program": "dft", "energy_above_hull_meV_per_atom": 0, "magnetic_order": "none"}, "notes_on_the_results": {"notes": ["Every transition is moved up by 0.83 eV, which makes the least direct gap 3.14 eV, as in HSE06. The band gap in HSE06 is 2.41 eV, and without phonons nothing is absorbed between the two.", "The transition across r²SCAN's least direct gap, at Γ, is allowed: its Kane energy 2|p|²/m is 3.97 eV, as a mean over polarisations (6.0 across c and 0.00 along c). That is summed over the 2 transitions within about 0.03 eV of the lowest.", "The polarisations' onsets lie close together: their spread, from where one reaches 1 per μm to where all do, is 0.06 eV.", "Up to 10 eV, the mean ε₂, smoothed, has peaks of 10 at 3.8 eV, 8.5 at 5.8 eV, 7.7 at 7.7 eV and 7.3 at 8.2 eV.", "The mean index rises by 0.2037 from 656 to 486 nm, for an Abbe number of 9.2, which doesn't count, since with phonons the crystal would absorb some of that light across its indirect gap.", "Sunlight (AM1.5G) offers 7.3 mA/cm² above the band gap of 2.41 eV, of which a film 500 nm thick on a mirror, with no reflection at its front, absorbs 1.2 by direct transitions. With only the radiative loss of a perfect absorber with that gap, a film's efficiency would be 2.2%. With so indirect a gap a real film also absorbs with a phonon's help, as silicon does, and could be far more efficient."]}, "run_times": {"this_property": ["HSE06 single point with band energies (4 atoms, 144 k-points, bands at 1 k-point): 13 s on 16 vCPUs (Intel Xeon).", "r²SCAN single point with independent-particle optics, 2 runs (4 atoms, 243 k-points): 8 s (1 k-point for the optics, 13 empty bands) and 3.0 min (21 empty bands) on 4 vCPUs (AMD EPYC).", "Together these used 16 vCPU-minutes."]}}